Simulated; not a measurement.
{"formula": "CaZn7O8", "space_group": "P3m1", "property": "vacancy", "of": {"defect": "Zn vacancy", "site": ["Zn", "3d", 0.5001, 0.4999, 0.9969], "charge": 0}, "method": {"name": "r²SCAN supercell, relaxed in a fixed cell", "program": "dft", "known_error": "In 25 pure metals the vacancy's energy was 0.3 eV from the measured one on average and up to 1.1 eV off, and five vacancies other than O's in compounds with a gap were 0.2 to 1.1 eV too low; no alloy or metallic compound was checked, and of magnetic compounds only two oxides, whose O vacancies were 0.3 and 0.9 eV too high."}, "notes": ["It is in a supercell of 96 atoms that repeats every 10.5 Å.", "In the compound the chemical potential of Zn is at most its element's, and wherever it is lower, the vacancy costs less by as much.", "Only the neutral defect was calculated, though in a crystal with a gap a charged one may cost less.", "An element's sites are numbered in the order in which the structure lists them.", "The remaining notes are on the crystal's structure and ground state.", "The gap of an oxide of Zn, Cd, In or tetravalent Sn in r²SCAN is often half the real one."], "values": {"formation_energy_with_its_atom_put_in_its_element_eV": 5.82, "element_as": "hcp Zn (space group P6_3/mmc)", "change_of_net_moment_muB": 0.0}, "structure": {"cell": {"a": 6.603, "c": 5.249}, "sites": [["Ca", "1a", 0, 0, 0], ["Zn", "1b", "1/3", "2/3", 0.4979], ["Zn", "3d", 0.5001, 0.4999, 0.9969], ["Zn", "3d", 0.8285, 0.1715, 0.5015], ["O", "1a", 0, 0, 0.4311], ["O", "1b", "1/3", "2/3", 0.88], ["O", "3d", 0.4987, 0.5013, 0.3769], ["O", "3d", 0.8196, 0.1804, 0.8735]], "relaxed_in": "r²SCAN", "starting_structure": "a calculated one, made by putting other elements into a structure from the Materials Project or the Crystallography Open Database and relaxing it with the learned potential PET-OMat"}, "ground_state": {"method": "r²SCAN", "program": "dft", "energy_above_hull_meV_per_atom": 39, "magnetic_order": "none"}, "notes_on_the_results": {"notes": ["Of the sites that DFT relaxed, the cheapest is Zn2. With no atom moved, it would take 7.14 eV in a run without spin, and perhaps far less with spin.", "Relaxing moves the nearest atoms: 4 O by between 0.30 Å inwards and 0.52 Å outwards. The distances that shorten by 0.4 Å or more, to under 3.6 Å, are 1 O–O from 3.03 to 1.50 Å, 1 Ca–O from 3.86 to 3.03 Å, 1 O–Zn from 3.25 to 2.85 Å and 4 O–Zn from 3.69 to 2.99 Å.", "The crystal's gap in r²SCAN is 1.55 eV, and the vacancy leaves no level deep in it, and no free electrons or holes.", "A learned potential (PET-OMat) gave DFT its first guesses, and found no other low minimum by pushing the atoms around this vacancy. Ten further starting structures for DFT had a new bond between two of the vacancy's anions. One of those gave the lowest form. Also relaxed: Zn3 from its first guess, 0.08 eV higher (its largest move is O's 0.89 Å and its shortest new contact is O–Zn at 2.08 Å); Zn2 from its first guess, 0.27 eV higher (its largest move is O's 0.45 Å and its shortest new contact is O–O at 2.60 Å); Zn1 from its first guess, 0.28 eV higher (its largest move is O's 0.29 Å); Zn3 from a starting structure with bonded anions, 0.73 eV higher; Zn3 from a starting structure with bonded anions, 1.05 eV higher; Zn3 from a starting structure with bonded anions, 1.09 eV higher; Zn1 from a starting structure with bonded anions, 1.19 eV higher; Zn3 from a starting structure with bonded anions, 1.21 eV higher; Zn2 from a starting structure with bonded anions, 1.26 eV higher; Zn2 from a starting structure with bonded anions, 1.57 eV higher; Zn1 from a starting structure with bonded anions, 1.99 eV higher; Zn2 from a starting structure with bonded anions, 2.17 eV higher."]}, "run_times": {"this_property": ["The learned potential PET-OMat, relaxations of a supercell with a vacancy (95 atoms, 3 defect positions): 96 s on 16 vCPUs (AMD EPYC).", "r²SCAN relaxation in a fixed cell, 23 runs (2×2×2 k-mesh): from 21 s (95 atoms, 4 steps) to 1.9 min (95 atoms, spin-polarised, 6 steps) on 16 vCPUs (AMD EPYC), summing to 22 min.", "r²SCAN single point, 50 runs (95 atoms): from 33 s to 1.9 min (both of those: 2×2×2 k-mesh, spin-polarised) on 16 vCPUs (AMD EPYC), summing to 49 min.", "r²SCAN single point, 2 runs (16 atoms): 10 s (48 k-points) and 18 s (162 k-points) on 4 vCPUs (AMD EPYC).", "Together these used 19 vCPU-hours.", "Its runs, timed or not, include those on the perfect crystal, but not any shared ones behind its element's energy."]}}